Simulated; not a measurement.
{"formula": "Ba2SiTe2S2", "space_group": "P2_1/m", "property": "phonon spectrum", "method": {"name": "harmonic phonons by finite displacements in r²SCAN+rVV10", "program": "The DFT code for the forces and phonopy 4.13 for the interpolation, with our own scripts for the force constants and sums", "known_error": "In our tests of r²SCAN on insulators without moments, the highest optical frequency at Γ, without any longitudinal shift, was typically 1.3% from the measured one (91 crystals) and the entropy at 298 K 1.2% (62), with nine in ten within about 6 and 4%, but one soft polar mode was 30% too low."}, "notes": ["The force constants are from frozen waves at 8 distinct wavevectors, on a superlattice that is at least 13 Å across.", "The LO–TO splitting is from Born charges and ε∞ found by perturbation theory with r²SCAN.", "The optical frequencies at Γ are without the shift of the longitudinal modes.", "The sums over the modes are given whether or not the crystal survives to each temperature, and leave out anharmonicity and thermal expansion.", "An instability between the calculated wavevectors could be missed, as could a weak one to a uniform strain.", "The Debye temperature is that of a Debye spectrum with the same mean frequency, and can lie far from the usual one, which rests on the sound waves.", "The dispersion's lines are in the reciprocal axes of the conventional cell, and run from Γ up to the wave that doubles the primitive cell. A point with * is interpolated, which is least sure for the lowest branches, and can make a real mode imaginary. At ζ = 0 the longitudinal modes have their shift for that direction.", "Wavevectors q are in the reciprocal axes of the conventional cell.", "The values leave out spin–orbit coupling.", "The remaining notes are on the crystal's structure and ground state.", "The gap in r²SCAN+rVV10 is typically 20 to 30% too narrow, by our tests.", "With spin–orbit coupling a gap in r²SCAN+rVV10 is usually too narrow, so it needn't be nearer the real one than the gap without."], "values": {"has_imaginary_modes": false, "highest_frequency_cm-1": 527, "optical_frequencies_at_gamma_cm-1": [42, 50, 55, 62, 63, 66, 67, 68, 71, 78, 80, 81, 86, 90, 90, 94, 96, 99, 109, 109, 112, 129, 135, 175, 176, 184, 189, 196, 203, 206, 217, 286, 287, 377, 382, 484, 488, 511, 511], "highest_longitudinal_frequency_at_gamma_cm-1": 527, "frequencies_at_zone_boundary_cm-1": {"q = (1/2, 0, 1/2)": [24, 30, 32, 44, 53, 54, 56, 57, 65, 70, 73, 77, 77, 81, 86, 87, 89, 91, 97, 100, 102, 105, 110, 111, 131, 133, 173, 177, 186, 187, 198, 200, 212, 213, 286, 288, 376, 390, 489, 489, 512, 512], "q = (1/2, 0, 0)": [30, 47, 47, 49, 52, 55, 56, 59, 60, 68, 71, 76, 77, 78, 80, 84, 86, 92, 93, 94, 108, 108, 112, 117, 131, 133, 175, 176, 185, 189, 196, 204, 207, 217, 285, 292, 376, 382, 486, 499, 512, 512], "q = (0, 0, 1/2)": [32, 35, 39, 40, 52, 54, 59, 64, 65, 65, 70, 76, 77, 80, 84, 86, 89, 89, 92, 95, 104, 106, 110, 112, 131, 131, 174, 178, 186, 188, 199, 201, 217, 219, 286, 286, 380, 399, 484, 487, 510, 512], "q = (0, 1/2, 0)": [42, 42, 46, 46, 52, 52, 65, 65, 68, 68, 70, 70, 76, 76, 84, 84, 92, 92, 95, 95, 98, 98, 108, 108, 157, 157, 183, 183, 192, 192, 198, 198, 207, 207, 280, 280, 378, 378, 477, 477, 525, 525], "q = (1/2, 1/2, 1/2)": [44, 44, 52, 52, 58, 58, 60, 60, 67, 67, 68, 68, 74, 74, 87, 87, 94, 94, 98, 98, 101, 101, 109, 109, 155, 155, 182, 182, 193, 193, 196, 196, 206, 206, 281, 281, 380, 380, 478, 478, 522, 522], "q = (0, 1/2, 1/2)": [46, 46, 48, 48, 52, 52, 61, 61, 68, 68, 72, 72, 78, 78, 83, 83, 95, 95, 97, 97, 101, 101, 105, 105, 154, 154, 182, 182, 193, 193, 197, 197, 208, 208, 280, 280, 381, 381, 475, 475, 523, 523], "q = (1/2, 1/2, 0)": [46, 46, 50, 50, 57, 57, 62, 62, 68, 68, 71, 71, 77, 77, 81, 81, 90, 90, 96, 96, 106, 106, 111, 111, 155, 155, 182, 182, 193, 193, 195, 195, 208, 208, 282, 282, 378, 378, 480, 480, 522, 522]}, "dispersion_cm-1": {"(ζ, 0, 0)": {"ζ = 0": [0, 0, 0, 42, 50, 55, 63, 64, 66, 67, 69, 71, 78, 80, 81, 86, 90, 94, 96, 98, 101, 109, 110, 127, 129, 135, 175, 176, 184, 189, 196, 205, 208, 217, 286, 293, 377, 382, 484, 501, 511, 511], "ζ = 1/4*": [20, 28, 36, 45, 50, 55, 58, 58, 66, 69, 71, 74, 75, 79, 83, 87, 88, 92, 93, 98, 104, 109, 110, 124, 130, 134, 174, 177, 184, 189, 196, 204, 207, 217, 285, 293, 376, 382, 485, 500, 511, 512], "ζ = 1/2": [30, 47, 47, 49, 52, 55, 56, 59, 60, 68, 71, 76, 77, 78, 80, 84, 86, 92, 93, 94, 108, 108, 112, 117, 131, 133, 175, 176, 185, 189, 196, 204, 207, 217, 285, 292, 376, 382, 486, 499, 512, 512]}, "(0, ζ, 0)": {"ζ = 0": [0, 0, 0, 42, 50, 55, 62, 63, 66, 67, 68, 78, 80, 81, 84, 86, 90, 90, 94, 96, 99, 109, 109, 112, 129, 149, 176, 182, 186, 189, 196, 203, 206, 217, 286, 287, 377, 381, 484, 488, 511, 527], "ζ = 1/4*": [20, 25, 40, 43, 57, 57, 60, 62, 66, 67, 69, 72, 77, 80, 85, 88, 90, 92, 93, 97, 98, 104, 109, 110, 143, 154, 179, 184, 187, 191, 196, 201, 205, 214, 283, 284, 377, 380, 480, 482, 517, 527], "ζ = 1/2": [42, 42, 46, 46, 52, 52, 65, 65, 68, 68, 70, 70, 76, 76, 84, 84, 92, 92, 95, 95, 98, 98, 108, 108, 157, 157, 183, 183, 192, 192, 198, 198, 207, 207, 280, 280, 378, 378, 477, 477, 525, 525]}, "(0, 0, ζ)": {"ζ = 0": [0, 0, 0, 42, 50, 55, 63, 63, 66, 67, 70, 71, 78, 80, 81, 86, 90, 91, 94, 96, 106, 109, 109, 121, 129, 135, 175, 176, 184, 189, 196, 203, 217, 218, 286, 288, 377, 403, 484, 490, 511, 511], "ζ = 1/4*": [19, 20, 32, 46, 47, 55, 57, 64, 65, 68, 70, 73, 79, 80, 82, 85, 89, 92, 92, 96, 105, 108, 109, 116, 130, 134, 174, 177, 185, 188, 198, 202, 217, 219, 286, 287, 378, 401, 484, 489, 510, 512], "ζ = 1/2": [32, 35, 39, 40, 52, 54, 59, 64, 65, 65, 70, 76, 77, 80, 84, 86, 89, 89, 92, 95, 104, 106, 110, 112, 131, 131, 174, 178, 186, 188, 199, 201, 217, 219, 286, 286, 380, 399, 484, 487, 510, 512]}}, "density_of_states": {"bin_width_cm-1": 40, "percent_of_modes": [4, 30, 24, 5, 13, 6, 0, 5, 0, 5, 0, 2, 6, 2]}, "mean_frequency_cm-1": 166, "mean_frequency_by_element_cm-1": {"Ba": 81, "Si": 359, "Te": 88, "S": 232}, "debye_temperature_of_the_mean_frequency_K": 318, "widest_gap_cm-1": 81, "branch_groups": [{"branches": 26, "range_cm-1": [0, 158], "kinetic_energy_percent": {"Ba": 45, "Te": 42}}, {"branches": 8, "range_cm-1": [173, 219], "kinetic_energy_percent": {"S": 81, "Te": 11}}, {"branches": 2, "range_cm-1": [280, 293], "kinetic_energy_percent": {"S": 69, "Si": 25}}, {"branches": 2, "range_cm-1": [374, 406], "kinetic_energy_percent": {"Si": 89}}, {"branches": 2, "range_cm-1": [475, 501], "kinetic_energy_percent": {"Si": 55, "S": 44}}, {"branches": 2, "range_cm-1": [510, 527], "kinetic_energy_percent": {"Si": 59, "S": 40}}], "zero_point_energy_meV_per_atom": 30.9, "vibrational_free_energy_meV_per_atom": {"50 K": 30, "100 K": 23, "200 K": -1, "298 K": -37, "600 K": -187, "1000 K": -446}, "vibrational_entropy_J_per_K_mol_atoms": {"50 K": 7.0, "100 K": 16.6, "200 K": 30.0, "298 K": 38.9, "600 K": 55.6, "1000 K": 68.1}, "isochoric_heat_capacity_J_per_K_mol_atoms": {"50 K": 10.7, "100 K": 16.9, "200 K": 21.4, "298 K": 23.1, "600 K": 24.4, "1000 K": 24.7}, "isochoric_specific_heat_at_298_K_J_per_g_K": 0.259, "mean_on_site_force_constant_N_per_m": {"Ba": 61, "Si": 249, "Te": 82, "S": 130}, "rms_displacement_along_one_axis_at_298_K_Å": {"Ba": 0.118, "Si": 0.105, "Te": 0.124, "S": 0.115}, "rms_displacement_along_one_axis_at_0_K_Å": {"Ba": 0.042, "Si": 0.05, "Te": 0.044, "S": 0.055}, "rms_displacement_by_axis_at_298_K_Å": {"Ba": {"a": 0.127, "b": 0.116, "c": 0.108}, "Si": {"a": 0.106, "b": 0.102, "c": 0.108}, "Te": {"a": 0.124, "b": 0.133, "c": 0.111}, "S": {"a": 0.121, "b": 0.101, "c": 0.121}}}, "structure": {"cell": {"a": 7.223, "b": 6.99, "c": 9.173, "beta": 108.55}, "sites": [["Ba", "2e", 0.2069, 0.25, 0.0474], ["Ba", "2e", 0.2251, 0.25, 0.5578], ["Si", "2e", 0.7971, 0.25, 0.2035], ["Te", "2e", 0.6079, 0.25, 0.3906], ["Te", "2e", 0.6268, 0.25, 0.9188], ["S", "4f", 0.0148, 0.5082, 0.7459]], "relaxed_in": "r²SCAN+rVV10", "starting_structure": "a calculated one from the Open Quantum Materials Database"}, "ground_state": {"method": "r²SCAN+rVV10", "program": "dft", "energy_above_hull_meV_per_atom": 0, "magnetic_order": "none"}, "notes_on_the_results": {"notes": ["The zone's boundary is listed only where a wave doubles the cell. The softest mode there has 46% of its kinetic energy on Te and 40% on Ba."]}, "run_times": {"this_property": ["r²SCAN+rVV10 single point, 110 runs: from 14 s (14 atoms, 96 k-points) to 59 s (28 atoms, 48 k-points) on 16 vCPUs, summing to 64 min.", "r²SCAN DFPT permittivity and Born charges with their ground state (14 atoms, 36 k-points, further k-points of its own for the field's response): 42 s on 16 vCPUs (AMD EPYC).", "phonopy, phonon spectrum and thermal properties from given force constants (14 atoms): 3 s on 4 vCPUs (AMD EPYC).", "phonopy, phonon density of states from given force constants (14 atoms): 2 s on 4 vCPUs (AMD EPYC).", "phonopy, phonon dispersion from given force constants (14 atoms): 2 s on 4 vCPUs (AMD EPYC).", "Together these used 17 vCPU-hours."]}}